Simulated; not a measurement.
{"formula": "C11H8O4", "space_group": "P-1", "property": "effective masses", "method": {"name": "r²SCAN+rVV10 without spin–orbit coupling or phonons, as the bare bands' conductivity masses, averaged over each edge's carriers at 300 K", "program": "The DFT code and BoltzTraP2 26.3.1"}, "notes": ["A carrier's mass is the harmonic mean over directions.", "The distance to the next band is the least at one k-point, among the states within 0.1 eV of the edge.", "Values are capped at 50 mₑ. A heavier mass is only rough, and the interpolation's noise can make it far too light.", "Coordinates of k are in the reciprocal axes of the conventional cell.", "The remaining notes are on the crystal's structure and ground state.", "In a crystal of molecules, the gap in r²SCAN+rVV10 was typically 35 to 45% narrower than by G₀W₀ in our tests."], "values": {"electron_mass_mₑ": 4.0, "electron_masses_by_direction_mₑ": {"at 10° from the normal to the bc plane": 1.7, "at 14° from the normal to the ab plane": 7.3, "at 9° from b": 45}, "electron_density_of_states_mass_mₑ": 4.6, "effective_density_of_conduction_states_at_300_K_per_cm3": 2.5e+20, "conduction_bottom_at": "Γ", "distance_to_the_next_conduction_band_eV": 0.02, "hole_mass_mₑ": 6.3, "hole_masses_by_direction_mₑ": {"at 2° from a": 3.2, "at 19° from the normal to the ac plane": 6.1, "at 19° from c": "over 50"}, "hole_density_of_states_mass_mₑ": 6.9, "effective_density_of_valence_states_at_300_K_per_cm3": 4.5e+20, "valence_top_at": "zone-boundary point k = (0.5, 0, 0)", "distance_to_the_next_valence_band_eV": 0.12}, "structure": {"cell": {"a": 3.776, "b": 9.553, "c": 12.932, "alpha": 110.91, "beta": 91.16, "gamma": 93.71}, "sites": [["C", "2i", 0.0055, 0.1616, 0.2601], ["C", "2i", 0.0405, 0.7816, 0.5295], ["C", "2i", 0.124, 0.8767, 0.6473], ["C", "2i", 0.2433, 0.4372, 0.6011], ["C", "2i", 0.2945, 0.661, 0.0937], ["C", "2i", 0.313, 0.0678, 0.8639], ["C", "2i", 0.3314, 0.0068, 0.6664], ["C", "2i", 0.3687, 0.7549, 0.202], ["C", "2i", 0.3943, 0.1601, 0.9732], ["C", "2i", 0.4105, 0.7042, 0.0066], ["C", "2i", 0.4294, 0.1074, 0.775], ["H", "2i", 0.0006, 0.481, 0.6397], ["H", "2i", 0.1423, 0.5546, 0.0766], ["H", "2i", 0.2714, 0.7268, 0.271], ["H", "2i", 0.2983, 0.1276, 0.0402], ["H", "2i", 0.3482, 0.6315, 0.9212], ["H", "2i", 0.364, 0.3722, 0.6446], ["H", "2i", 0.4263, 0.5289, 0.5997], ["H", "2i", 0.4211, 0.0347, 0.5965], ["O", "2i", 0.1122, 0.9374, 0.845], ["O", "2i", 0.1555, 0.8157, 0.4536], ["O", "2i", 0.1665, 0.343, 0.4863], ["O", "2i", 0.2057, 0.2662, 0.2616]], "relaxed_in": "r²SCAN+rVV10", "starting_structure": "a measured one from the Crystallography Open Database"}, "ground_state": {"method": "r²SCAN+rVV10", "program": "dft", "energy_above_hull_meV_per_atom": 243, "magnetic_order": "none"}, "notes_on_the_results": {"notes": ["Holes, whose edge lies at the zone-boundary point k = (0.5, 0, 0): 3.20 mₑ at 2° from a, 6.11 at 19° from the normal to the ac plane and 4100 at 19° from c, with a harmonic mean of 6.30. Their density-of-states mass, with all bands and valleys, is 6.87 mₑ. At the edge's own wavevector, the next band lies 0.19 eV lower. Among the states within 0.1 eV of the edge, that vertical distance falls to about 0.12 eV.", "The remaining notes are on the crystal's structure and ground state.", "Its volume ends 6% smaller than in the measured structure from which it began. The calculation leaves out thermal and zero-point expansion."], "on_the_method": {"known_error": "We have no test on crystals of molecules or on bands as narrow as its electrons' and holes', whose masses depend strongly on the functional, and whose real carriers often hop as small polarons."}}, "run_times": {"this_property": ["r²SCAN+rVV10 single point with band energies, 5 runs (46 atoms, 30 k-points): from 6 s (bands at 1 k-point) to 88 s (bands at 291 k-points) on 16 vCPUs, summing to 3.2 min.", "BoltzTraP2, band interpolation and Boltzmann transport (46 atoms, 4 bands, 324 irreducible k-points): 3 s on 4 vCPUs (AMD EPYC).", "Together these used 52 vCPU-minutes."]}}